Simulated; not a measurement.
{"material": "amorphous Mg₀.₆Zn₀.₄O₁ on GaN", "family": "amorphous insulators on GaN and silicon carbide", "design": {"channel": "GaN", "host": "Mg", "guest": "Zn", "share": 0.4, "nitrogen": 0}, "what": "one cell of amorphous Mg₀.₆Zn₀.₄O₁", "formula": "Mg41Zn27O68", "method": "Quenched from the melt with the learned potential PET-MAD, which also gave the vibrations, and relaxed with its cell in r²SCAN (our DFT code). The gap with vibrations is from one snapshot, so its difference from the gap at rest is noisy. A gap is at Γ. It passes over one filled level for every 20 anions, and up to as many empty ones that are spread over fewer than ten atoms. The optical permittivity is from r²SCAN in VASP.", "check_against_measurements": {"summary": "Barriers for holes were compared with 18 photoemission values from three groups, mostly of simple oxides on GaN. A change of insulator within one group's values was 0.63 eV off, against 1.03 eV for predicting no change, but among the metal oxides alone it was hardly better than predicting no change. Barriers for electrons failed the same check (1.6 eV off, no better than no change), and oxynitrides, the interface's own dipole and the other properties are unchecked.", "properties": {"barrier for holes": {"bar": "missed, with an error in a change of 0.63 eV, where 0.5 was allowed and predicting no change gives 1.03", "least_change_taken_as_resolved": "0.65 eV"}}, "failed": {"barrier for electrons": "an error in a change of 1.63 eV, against a bar of 0.50 and 1.60 for predicting no change"}}, "caveats": ["The hybrid's gaps of these glasses can miss those of real films by about 2 eV either way. Silica's is 9.9 eV against a measured 8.9 (Afanas'ev and Stesmans, 2000), and MgO's barriers on GaN are 2.3 eV for holes and 0.1 for electrons, against a measured 1.2 and 2.8 (Supardan and colleagues, 2019)."], "caution": "Some of these results are doubtful; see the notes after them.", "quench_ps": 15.0, "partly_crystallised": false, "density_g_cm3": 4.021, "optical_permittivity_zz": 3.362, "gap_ev": {"r2scan": 2.352, "hse06": 3.459, "dielectric_dependent_pbe0": 4.638, "dielectric_dependent_pbe0_with_vibrations": 4.254}, "cations": {"Mg": {"anions_around": 4.683, "median_bond_angstrom": 2.038}, "Zn": {"anions_around": 4.037, "median_bond_angstrom": 1.973}}, "largest_force_left_ev_angstrom": 0.063, "structure_from_learned_potential": {"lattice_angstrom": [[11.762, 0.0, 0.0], [0.0, 11.762, 0.0], [0.0, 0.0, 11.762]], "sites_fractional": [["O", 0.0718, 0.838, 0.2325], ["Mg", 0.5872, 0.811, 0.4215], ["O", 0.9714, 0.9831, 0.8086], ["O", 0.9191, 0.4636, 0.3328], ["Mg", 0.4828, 0.8526, 0.9939], ["O", 0.4559, 0.111, 0.318], ["Mg", 0.6068, 0.0626, 0.3824], ["Mg", 0.3951, 0.6459, 0.5014], ["Zn", 0.4958, 0.9931, 0.2034], ["O", 0.8914, 0.6775, 0.459], ["Zn", 0.839, 0.7233, 0.6146], ["O", 0.8083, 0.7479, 0.2173], ["O", 0.645, 0.182, 0.5051], ["O", 0.7998, 0.0275, 0.9456], ["Zn", 0.0493, 0.3881, 0.9046], ["O", 0.4954, 0.4168, 0.2784], ["Mg", 0.0522, 0.3145, 0.6077], ["Zn", 0.919, 0.8459, 0.1568], ["Zn", 0.9893, 0.5374, 0.7126], ["O", 0.3257, 0.8954, 0.2579], ["Mg", 0.6802, 0.9369, 0.5735], ["O", 0.1489, 0.743, 0.4618], ["Mg", 0.3269, 0.0143, 0.3771], ["Zn", 0.5283, 0.4121, 0.1195], ["Zn", 0.7272, 0.3179, 0.4396], ["O", 0.7037, 0.4102, 0.8591], ["Zn", 0.7313, 0.1798, 0.9224], ["O", 0.9454, 0.4388, 0.0216], ["Mg", 0.9716, 0.0095, 0.9801], ["O", 0.2965, 0.6563, 0.2813], ["O", 0.6679, 0.0417, 0.1946], ["O", 0.8065, 0.1966, 0.7712], ["Mg", 0.9009, 0.6313, 0.296], ["Zn", 0.9736, 0.1612, 0.7858], ["O", 0.4962, 0.5656, 0.6125], ["Mg", 0.8187, 0.3664, 0.7336], ["Zn", 0.3997, 0.939, 0.5867], ["Mg", 0.2689, 0.0218, 0.1439], ["Mg", 0.2998, 0.3537, 0.0552], ["Zn", 0.9865, 0.9879, 0.637], ["Mg", 0.9942, 0.4477, 0.1864], ["Zn", 0.8033, 0.7867, 0.9413], ["O", 0.9228, 0.021, 0.1547], ["Mg", 0.2454, 0.3425, 0.4742], ["Mg", 0.3395, 0.4922, 0.2935], ["Mg", 0.354, 0.7679, 0.7634], ["O", 0.4193, 0.8916, 0.8462], ["Zn", 0.9432, 0.2626, 0.0614], ["O", 0.4162, 0.0848, 0.6679], ["O", 0.0248, 0.6332, 0.8387], ["O", 0.8171, 0.5498, 0.6712], ["Mg", 0.0016, 0.8134, 0.7973], ["O", 0.6403, 0.9537, 0.7341], ["O", 0.5943, 0.653, 0.8372], ["O", 0.0716, 0.132, 0.6478], ["Mg", 0.9947, 0.8098, 0.457], ["O", 0.5304, 0.6555, 0.3916], ["Mg", 0.6142, 0.5297, 0.3018], ["Zn", 0.4967, 0.1755, 0.5684], ["Mg", 0.8003, 0.1419, 0.1904], ["Mg", 0.4297, 0.7489, 0.2346], ["Mg", 0.2513, 0.1363, 0.6828], ["O", 0.5644, 0.1563, 0.8913], ["Mg", 0.4199, 0.1551, 0.9884], ["O", 0.2441, 0.9976, 0.5304], ["O", 0.4231, 0.0003, 0.0582], ["O", 0.001, 0.9806, 0.4286], ["O", 0.6523, 0.5152, 0.1271], ["Zn", 0.6904, 0.9786, 0.0477], ["O", 0.2054, 0.3574, 0.9188], ["Zn", 0.1482, 0.5841, 0.4948], ["O", 0.4475, 0.3894, 0.7603], ["Mg", 0.4782, 0.5541, 0.7761], ["Mg", 0.8753, 0.5008, 0.4977], ["O", 0.1873, 0.0782, 0.2986], ["O", 0.2697, 0.1925, 0.097], ["O", 0.2253, 0.3037, 0.6444], ["Zn", 0.1235, 0.8295, 0.0702], ["O", 0.0408, 0.4903, 0.5652], ["Mg", 0.7387, 0.574, 0.8187], ["O", 0.1592, 0.9788, 0.0186], ["Zn", 0.8512, 0.0454, 0.4261], ["O", 0.8259, 0.0222, 0.6012], ["O", 0.191, 0.8247, 0.783], ["O", 0.7944, 0.6178, 0.9702], ["O", 0.7019, 0.4797, 0.437], ["O", 0.4709, 0.7065, 0.0753], ["O", 0.4145, 0.293, 0.4948], ["O", 0.0091, 0.8248, 0.6248], ["O", 0.8229, 0.1946, 0.3491], ["Mg", 0.1855, 0.8348, 0.6015], ["O", 0.6522, 0.8313, 0.9941], ["Zn", 0.1784, 0.1724, 0.9574], ["O", 0.2042, 0.7011, 0.0218], ["Mg", 0.7783, 0.1775, 0.61], ["Mg", 0.1749, 0.2327, 0.2432], ["Zn", 0.2101, 0.7943, 0.3193], ["O", 0.2952, 0.5108, 0.4756], ["O", 0.5264, 0.9526, 0.4891], ["O", 0.3388, 0.6187, 0.8397], ["Mg", 0.5542, 0.3237, 0.8684], ["O", 0.0241, 0.2857, 0.202], ["O", 0.2898, 0.1162, 0.8529], ["O", 0.3526, 0.7801, 0.5998], ["O", 0.2778, 0.3379, 0.3059], ["O", 0.7784, 0.2608, 0.0658], ["Zn", 0.7178, 0.8756, 0.2514], ["Mg", 0.9603, 0.6208, 0.0031], ["Mg", 0.1172, 0.0977, 0.4726], ["O", 0.4582, 0.3251, 0.0087], ["Mg", 0.4294, 0.2743, 0.3299], ["O", 0.0936, 0.2615, 0.4464], ["Mg", 0.509, 0.03, 0.7944], ["Mg", 0.6417, 0.7897, 0.753], ["Mg", 0.6347, 0.6007, 0.532], ["O", 0.0192, 0.6082, 0.1672], ["O", 0.0172, 0.1787, 0.9453], ["O", 0.67, 0.7615, 0.5782], ["Mg", 0.7686, 0.4383, 0.0198], ["Mg", 0.2595, 0.9517, 0.8823], ["Zn", 0.0452, 0.003, 0.2642], ["O", 0.3014, 0.5008, 0.1188], ["Mg", 0.7997, 0.9838, 0.7817], ["O", 0.8165, 0.7936, 0.7746], ["Zn", 0.3549, 0.6153, 0.0102], ["Zn", 0.4365, 0.4192, 0.5878], ["Zn", 0.2888, 0.3571, 0.7817], ["O", 0.5565, 0.8506, 0.2606], ["Mg", 0.6303, 0.6589, 0.0292], ["Zn", 0.1822, 0.6133, 0.1649], ["O", 0.9844, 0.3684, 0.7603], ["Zn", 0.181, 0.6652, 0.8604], ["Mg", 0.9567, 0.3005, 0.3616], ["O", 0.8519, 0.3228, 0.5623], ["O", 0.7274, 0.9399, 0.405], ["O", 0.9618, 0.8135, 0.993]]}, "structure_after_r2scan": {"lattice_angstrom": [[11.593, 0.168, -0.17], [0.168, 11.507, 0.06], [-0.17, 0.06, 11.924]], "sites_fractional": [["O", 0.0755, 0.8358, 0.2283], ["Mg", 0.5844, 0.815, 0.4177], ["O", 0.9701, 0.9853, 0.806], ["O", 0.9235, 0.4663, 0.3302], ["Mg", 0.4817, 0.8441, 0.0004], ["O", 0.4663, 0.111, 0.3119], ["Mg", 0.6368, 0.1048, 0.3478], ["Mg", 0.4, 0.6298, 0.5132], ["Zn", 0.4995, 0.9823, 0.2111], ["O", 0.8912, 0.6852, 0.4478], ["Zn", 0.8418, 0.7366, 0.6033], ["O", 0.8031, 0.7483, 0.2011], ["O", 0.6424, 0.1806, 0.5044], ["O", 0.7975, 0.0137, 0.9421], ["Zn", 0.0487, 0.4228, 0.8972], ["O", 0.496, 0.4091, 0.2881], ["Mg", 0.0488, 0.3184, 0.6101], ["Zn", 0.9203, 0.8479, 0.1504], ["Zn", 0.9806, 0.5431, 0.707], ["O", 0.3338, 0.8899, 0.2628], ["Mg", 0.6697, 0.9612, 0.5578], ["O", 0.1517, 0.7413, 0.4666], ["Mg", 0.3465, 0.0027, 0.3861], ["Zn", 0.5276, 0.416, 0.1295], ["Zn", 0.7189, 0.3235, 0.4449], ["O", 0.6788, 0.4343, 0.8526], ["Zn", 0.753, 0.178, 0.9209], ["O", 0.94, 0.4448, 0.0201], ["Mg", 0.9757, 0.0057, 0.9765], ["O", 0.2902, 0.654, 0.2759], ["O", 0.6713, 0.0514, 0.1846], ["O", 0.7978, 0.206, 0.77], ["Mg", 0.9054, 0.6369, 0.2902], ["Zn", 0.9761, 0.1751, 0.7847], ["O", 0.5061, 0.5284, 0.6092], ["Mg", 0.8056, 0.3827, 0.7301], ["Zn", 0.3909, 0.9248, 0.6017], ["Mg", 0.2714, 0.0152, 0.1474], ["Mg", 0.3009, 0.3522, 0.0533], ["Zn", 0.9956, 0.9918, 0.6433], ["Mg", 0.9912, 0.4466, 0.185], ["Zn", 0.7922, 0.8161, 0.9441], ["O", 0.9285, 0.0215, 0.1498], ["Mg", 0.2353, 0.3417, 0.4714], ["Mg", 0.3366, 0.4913, 0.299], ["Mg", 0.4083, 0.7321, 0.7735], ["O", 0.4195, 0.8808, 0.8501], ["Zn", 0.9461, 0.2731, 0.0485], ["O", 0.406, 0.0795, 0.6696], ["O", 0.03, 0.6134, 0.8452], ["O", 0.8053, 0.5609, 0.6702], ["Mg", 0.9987, 0.8109, 0.8002], ["O", 0.6358, 0.9715, 0.7194], ["O", 0.575, 0.6732, 0.7908], ["O", 0.0823, 0.1365, 0.657], ["Mg", 0.9984, 0.8132, 0.4586], ["O", 0.5201, 0.6569, 0.3971], ["Mg", 0.6082, 0.5289, 0.3136], ["Zn", 0.4888, 0.1376, 0.5473], ["Mg", 0.8094, 0.1469, 0.179], ["Mg", 0.4303, 0.7394, 0.2393], ["Mg", 0.2584, 0.1629, 0.7034], ["O", 0.5702, 0.1336, 0.9137], ["Mg", 0.4157, 0.1477, 0.9978], ["O", 0.2424, 0.9715, 0.5223], ["O", 0.4245, 0.9924, 0.0659], ["O", 0.0027, 0.9832, 0.4234], ["O", 0.6584, 0.5157, 0.1477], ["Zn", 0.6514, 0.0142, 0.0246], ["O", 0.2005, 0.3622, 0.9201], ["Zn", 0.1463, 0.5797, 0.4933], ["O", 0.451, 0.36, 0.7652], ["Mg", 0.5154, 0.5174, 0.7736], ["Mg", 0.8766, 0.5067, 0.4875], ["O", 0.1944, 0.0768, 0.3017], ["O", 0.267, 0.1911, 0.0979], ["O", 0.2263, 0.3294, 0.6533], ["Zn", 0.1288, 0.8227, 0.0702], ["O", 0.0341, 0.4951, 0.5656], ["Mg", 0.7349, 0.6098, 0.8205], ["O", 0.1628, 0.9741, 0.0164], ["Zn", 0.8523, 0.0472, 0.4297], ["O", 0.8292, 0.0258, 0.5984], ["O", 0.1795, 0.818, 0.7834], ["O", 0.7826, 0.6302, 0.9771], ["O", 0.7081, 0.4877, 0.4401], ["O", 0.4797, 0.6968, 0.0826], ["O", 0.3945, 0.2673, 0.4929], ["O", 0.998, 0.8204, 0.6255], ["O", 0.8051, 0.1965, 0.3421], ["Mg", 0.1912, 0.8207, 0.6107], ["O", 0.6485, 0.8457, 0.0135], ["Zn", 0.1766, 0.1728, 0.9556], ["O", 0.2153, 0.6964, 0.0139], ["Mg", 0.7749, 0.183, 0.6119], ["Mg", 0.1715, 0.2293, 0.2351], ["Zn", 0.2133, 0.7938, 0.327], ["O", 0.2931, 0.5057, 0.472], ["O", 0.5024, 0.9554, 0.4866], ["O", 0.3476, 0.5814, 0.8393], ["Mg", 0.5563, 0.3068, 0.8835], ["O", 0.0109, 0.2772, 0.2012], ["O", 0.2964, 0.112, 0.8633], ["O", 0.3602, 0.7599, 0.6175], ["O", 0.2634, 0.3413, 0.3038], ["O", 0.7759, 0.268, 0.0548], ["Zn", 0.7228, 0.8898, 0.2443], ["Mg", 0.9535, 0.6284, 0.0038], ["Mg", 0.127, 0.091, 0.4718], ["O", 0.464, 0.3186, 0.019], ["Mg", 0.4173, 0.2698, 0.3309], ["O", 0.0865, 0.2583, 0.4535], ["Mg", 0.4996, 0.0274, 0.7983], ["Mg", 0.6427, 0.8056, 0.7264], ["Mg", 0.6415, 0.5975, 0.5469], ["O", 0.0213, 0.6087, 0.1627], ["O", 0.0134, 0.174, 0.9441], ["O", 0.6734, 0.7728, 0.566], ["Mg", 0.7578, 0.454, 0.0174], ["Mg", 0.2574, 0.9411, 0.8778], ["Zn", 0.051, 0.0034, 0.2634], ["O", 0.3162, 0.496, 0.1216], ["Mg", 0.7986, 0.9886, 0.7744], ["O", 0.8089, 0.7911, 0.7801], ["Zn", 0.3694, 0.6042, 0.0086], ["Zn", 0.4273, 0.3843, 0.5985], ["Zn", 0.2884, 0.4008, 0.7901], ["O", 0.5686, 0.8333, 0.2541], ["Mg", 0.6616, 0.6865, 0.0947], ["Zn", 0.1867, 0.6081, 0.1547], ["O", 0.9753, 0.3684, 0.7619], ["Zn", 0.192, 0.6631, 0.8544], ["Mg", 0.95, 0.297, 0.3596], ["O", 0.8491, 0.3251, 0.5629], ["O", 0.7184, 0.9545, 0.3973], ["O", 0.9637, 0.8114, 0.9889]]}, "notes_on_the_results": {"known_limit": "Against 12 measured cases on GaN and SiC, ten of this method's conduction edges were within about 0.8 eV, as often high as low. MgO's was about 3 eV too low, and that of an oxide of Al and Ti 1.5 eV too high. So a change in the barrier for electrons between insulators was no better than predicting none. "}, "run_times": ["r²SCAN and HSE06 on the channel's crystal in our DFT code (4 atoms): 11 s on 16 vCPUs (Intel Xeon).", "melt, quench and vibrations of the glass with PET-MAD, 6 runs (136 atoms): 2,930 to 3,295 s each on 4 vCPUs (AMD EPYC).", "r²SCAN relaxation of the glass in our DFT code, 6 runs (136 atoms): 118 to 1,171 s each on 16 vCPUs (AMD EPYC, Intel Xeon).", "levels of the glass in our DFT code, once with HSE06 and twice with dielectric-dependent PBE0, 6 runs (136 atoms): 451 to 998 s each on 16 vCPUs (AMD EPYC, Intel Xeon).", "melt and quench of the insulator on the channel with PET-MAD, 10 runs (317 atoms): 725 to 1,928 s each on 16 vCPUs (AMD EPYC, Intel Xeon).", "r²SCAN relaxation of the stack in our DFT code, 10 runs (407 atoms): 413 to 1,009 s each on 16 vCPUs (AMD EPYC, Intel Xeon)."]}